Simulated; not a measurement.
{"formula": "ZrO", "space_group": "P-62m", "property": "plasma frequency and Fermi velocity", "method": {"name": "r²SCAN", "program": "The DFT code and BoltzTraP2 26.3.1", "known_error": "In our tests on 28 metals, its plasma frequencies missed the measured ones by 13% in the median and were mostly too high, most of all in the magnets Fe and FeSn, at 1.7 and 2.6 times the measured."}, "notes": ["BoltzTraP2 interpolated the bands from 540 irreducible k-points. The sums over the Fermi surface are at 300 K, without spin–orbit coupling. The plasma frequency is Drude's, unscreened. All electrons are taken to have one mean free path λ, which isn't calculated. Correlations that make electrons heavier are left out."], "caution": "Some of these results are doubtful; see the notes after them.", "structure": {"cell": {"a": 5.285, "c": 3.192}, "sites": [["Zr", "1a", 0, 0, 0], ["Zr", "2d", "1/3", "2/3", 0.5], ["O", "3f", 0.4057, 0, 0]], "relaxed_in": "r²SCAN", "starting_structure": "a calculated one from the Materials Cloud three-dimensional crystals database, as copied in the data set Massive Atomic Diversity"}, "values": {"plasma_frequency_eV": 0.8, "rms_fermi_velocity_1e5_m_per_s": 3.44, "resistivity_times_mean_free_path_1e-16_ohm_m2": 326, "lowest_plasma_frequency_eV": 0.68, "highest_plasma_frequency_eV": 0.86, "resistivity_times_mean_free_path_along_best_axis_1e-16_ohm_m2": 286, "resistivity_times_mean_free_path_along_worst_axis_1e-16_ohm_m2": 351}, "ground_state": {"method": "r²SCAN", "program": "dft", "energy_above_hull_meV_per_atom": 0, "magnetic_order": "none"}, "notes_on_the_results": {"notes": ["The plasma frequency is 0.86 eV in the ab plane and 0.68 along c, with a root mean square of 0.80.", "The resistivity times λ is 351 × 10⁻¹⁶ Ω m² in the ab plane and 286 along c, with a harmonic mean of 326.", "In this method it has few carriers, whose number rests on a slight overlap of the bands, so these figures are only rough.", "The remaining notes are on the crystal's structure and ground state.", "The ground state's bands, in r²SCAN, touch or overlap only slightly, and that functional can close a real gap."]}, "run_times": {"this_property": ["r²SCAN single point with band energies, 4 runs (6 atoms, 768 k-points): from 11 s (bands at 96 k-points) to 19 s (bands at 320 k-points) on 4 vCPUs (AMD EPYC), summing to 55 s.", "r²SCAN single point with band energies (6 atoms, 768 k-points, bands at 540 k-points): 14 s on 16 vCPUs (AMD EPYC).", "BoltzTraP2, band interpolation and Boltzmann transport, 3 runs (6 atoms, 2 bands): from 3 s (96 irreducible k-points) to 6 s (540 irreducible k-points) on 4 vCPUs (AMD EPYC), summing to 12 s.", "Together these used 8.2 vCPU-minutes."]}}